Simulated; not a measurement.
{"formula": "Li2Fe2NpO6", "space_group": "C2/m", "property": "relaxed structure and formation energy", "method": {"name": "r²SCAN+U (U = 2.5 eV on Fe and 1 eV on Np)", "program": "dft", "known_error": "On 18 oxides and halides of Np and Pu in our tests, each left out of the fit of its elements' energies, it missed measured formation enthalpies by 0.04 eV per atom on average, but, partly against estimated enthalpies, it put some halides 0.05 to 0.27 too low."}, "notes": ["A learned potential took the relaxation's first steps, and DFT finished it. No distortion of lower symmetry was looked for, except any that an order of spins or orbitals brings, so the crystal may be unstable against one.", "The values with spin–orbit coupling rest on a further run, with no atom moved and the spins started along c. All the others leave it out.", "The hull is built from a list of measured and predicted phases of these elements, in the same method. Most of those were relaxed by a learned potential and then loosely by DFT, which in a few left the potential's cell as it was.", "The energies of the metals with a U, and of O₂, F₂ and Cl₂, each have a shift that is fitted to measured formation enthalpies.", "A label such as O1 counts that element's sites, in the structure's order.", "The formation energy is relative to bcc Li, Fe's fitted energy, Np's fitted energy and O₂'s fitted energy.", "Our list of phases has no other structure of this formula, so none was compared.", "The moments on neptunium are the spins alone, without the orbital moment, which opposes the spin and is usually as large or larger. The real moments on neptunium, and their order, may be quite different, or they may vanish.", "Neptunium has no stable isotope, so this crystal is radioactive.", "Its gap is called direct or indirect in the zone of the magnetic cell, which is twice as large as the crystal's primitive cell and folds its bands.", "The formation energy isn't corrected for spin–orbit coupling.", "In our tests on oxides, the gap in r²SCAN with a U missed measured ones by 0.5 eV on average, and was about as often too wide as too narrow.", "r²SCAN+U can choose the wrong magnetic order, or give one to a crystal that really has none."], "caution": "Some of these results are doubtful; see the notes after them.", "values": {"formation_energy_eV_per_atom": -2.228, "energy_above_hull_meV_per_atom": 188, "band_gap_eV": 1.26, "gap_is_direct": false, "least_direct_gap_eV": 1.29, "density_g_per_cm3": 6.15, "volume_Å3_per_atom": 11.26, "magnetic_order": "antiferromagnetic", "kind_of_order_is_decided_in_this_method": true, "net_moment_μB_per_formula_unit": 0.0, "band_gap_with_spin_orbit_eV": 1.16, "dimensions_of_bonding": 3, "is_polar": false, "nearest_neighbours_Å": {"Li–O": 2.02, "Fe–O": 2.04, "Np–O": 2.07}, "neighbours": {"Li": "6 O (2 at 2.02, 2 at 2.03 and 2 at 2.55 Å) [LiO₆ octahedron, uneven bonds, angles 81 to 105°]", "Fe": "6 O (2 at 2.04, 2 at 2.17 and 2 at 2.23 Å) [FeO₆ octahedron, angles 82 to 103°]", "Np": "6 O (4 at 2.07 and 2 at 2.10 Å) [NpO₆ octahedron, angles 83 to 97°]", "O1": "2 Li at 2.03 Å, 1 Np at 2.10 Å and 2 Fe at 2.17 Å", "O2": "2 Li at 2.02 and 2.55 Å, 2 Fe at 2.04 and 2.23 Å and 1 Np at 2.07 Å"}, "shortest_distances_of_other_pairs_Å": {"Li–Li": 2.71, "Li–Fe": 2.97, "Li–Np": 3.03, "Fe–Fe": 3.13, "Fe–Np": 3.17}, "lowest_mixture_of_other_formulas": [{"formula": "LiFeO2", "space_group": "I4_1/amd", "share_of_atoms": 0.727, "formation_energy_eV_per_atom": -1.949, "structure_is_from": "the Materials Project"}, {"formula": "NpO2", "space_group": "Fm-3m", "share_of_atoms": 0.273, "formation_energy_eV_per_atom": -3.662, "structure_is_from": "the Materials Project"}], "energy_above_that_mixture_meV_per_atom": 188}, "structure": {"cell": {"a": 5.741, "b": 8.767, "c": 5.496, "beta": 116.43}, "sites": [["Li", "4g", 0, 0.3455, 0], ["Fe", "4h", 0, 0.1792, 0.5], ["Np", "2a", 0, 0, 0], ["O", "4i", 0.2217, 0, 0.7817], ["O", "8j", 0.2161, 0.1767, 0.2476]], "relaxed_in": "r²SCAN+U (U = 2.5 eV on Fe and 1 eV on Np)", "before_relaxation": {"source": "a calculated one from the Alexandria database", "space_group": "C2/m", "cell": {"a": 5.878, "b": 8.83, "c": 5.583, "beta": 116.87}, "sites": [["Li", "4g", 0, 0.3458, 0], ["Fe", "4h", 0, 0.1796, 0.5], ["Np", "2a", 0, 0, 0], ["O", "4i", 0.2196, 0, 0.7884], ["O", "8j", 0.2117, 0.1748, 0.2488]]}}, "notes_on_the_results": {"notes": ["Through its 6 O, Li shares edges with 3 Li, 4 Fe and 3 Np, and corners with 4 Fe. Through its 6 O, Fe shares edges with 4 Li, 3 Fe and 2 Np, and corners with 4 Li and 2 Np. Through its 6 O, Np shares edges with 6 Li and 4 Fe, and corners with 4 Fe.", "Occupations of the d and f shells' natural orbitals, out of 1 for each spin, with U = 2.5 eV on Fe and 1 eV on Np: Fe, majority 1.00 × 2, 0.99 × 2, 0.98 and minority 0.94, 0.13, 0.10, 0.04 × 2; Np, majority 1.00, 0.42 × 2, 0.39, 0.13 × 2, 0.12 and minority 0.25, 0.23, 0.21, 0.15, 0.13, 0.11, 0.01. These 5f orbitals are found without spin–orbit coupling, which would mix them, so the real states are combinations of them.", "The electrons with a U may settle in several states, and this is the lowest that a search found in this cell."]}, "run_times": {"relaxation_and_ground_state": ["The learned potential PET-OMat, first guess at the structure, which DFT may not use (11 atoms): 8 s on 4 vCPUs (AMD EPYC).", "r²SCAN+U single point, 22 runs: from 7 s (11 atoms, 48 k-points, light settings) to 2.0 min (22 atoms, 24 k-points, spin-polarised, light settings) on 4 vCPUs, summing to 11 min.", "r²SCAN+U single point, 4 runs (spin-polarised): from 16 s (11 atoms, 84 k-points) to 34 s (11 atoms, 336 k-points) on 16 vCPUs, summing to 96 s.", "r²SCAN+U search for the lowest filling of the orbitals, 2 runs (spin-polarised, light settings): 13 s (22 atoms, 12 k-points) and 5.8 min (11 atoms, 3×3×3 k-mesh) on 4 vCPUs (Intel Xeon).", "r²SCAN+U relaxation, 3 runs (spin-polarised): from 62 s (11 atoms, 84 k-points, 10 steps) to 6.8 min (22 atoms, 36 k-points, 14 steps) on 16 vCPUs (Intel Xeon), summing to 9.1 min.", "r²SCAN+U single point with band energies, 2 runs (22 atoms, 168 k-points, spin-polarised): 54 s (bands at 20 k-points) and 80 s (bands at 93 k-points) on 16 vCPUs (Intel Xeon).", "r²SCAN+U single point with band energies (22 atoms, 24 k-points, bands at 10 k-points, spin-polarised): 51 s on 4 vCPUs (Intel Xeon).", "r²SCAN+U+SOC single point with band energies (22 atoms, 24 k-points, bands at 10 k-points): 1.9 min on 16 vCPUs (Intel Xeon).", "Together these used 5.1 vCPU-hours."]}}